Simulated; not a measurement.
{"formula": "Cu2CdGeSeS3", "space_group": "Cm", "property": "point defect", "of": {"defect": "Cu vacancy"}, "method": {"name": "HSE06 supercell at one k-point, with the atoms held where r²SCAN left them after a search in PBEsol, and corrected for its size", "program": "VASP 6.6.1, with our DFT code for the band gap and the permittivities, and pydefect 0.10.1 for the correction"}, "notes": ["Charges from +1 to −1 were calculated, in a supercell of 48 atoms whose images lie 10.3 Å apart. There, at one mean-value k-point, away from Γ, VASP relaxed six defect structures with PBEsol, and then, with r²SCAN, the best at each charge that the defect held. A relaxation stops, often at its first step in the second functional, once it is predicted to gain under 4 meV more in the first or 8 meV in the second, and that gain is counted. One that runs out of steps may have up to 50 meV left. The size correction (after Kumagai and Oba) uses a static permittivity of 11.4 to 11.7 by axis.", "A shallow level's depth isn't the hybrid's own, since the model takes its mass and permittivity from the study in r²SCAN.", "The remaining notes are on the crystal's structure and ground state.", "r²SCAN puts Cu's and Ag's filled d levels too high, so such a compound's gap is typically 0.6 to 1.1 eV too narrow, and can close."], "caution": "Some of these results are doubtful; see the notes after them.", "structure": {"cell": {"a": 7.872, "b": 7.862, "c": 6.581, "beta": 126.17}, "sites": [["Cu", "4b", 0, 0.2353, 0], ["Cd", "2a", 0.4909, 0, 0.4775], ["Ge", "2a", 0.9838, 0, 0.4829], ["Se", "2a", 0.3571, 0, 0.762], ["S", "2a", 0.8914, 0, 0.7488], ["S", "4b", 0.3561, 0.2743, 0.2184]], "relaxed_in": "r²SCAN", "starting_structure": "a calculated one from the Open Quantum Materials Database"}, "values": {"host_band_gap_eV": 1.41, "stable_charges": [0, -1], "transition_levels": [{"charges": "0/-1", "above_valence_band_eV": 0.07, "below_conduction_band_eV": 1.34, "kind": "shallow acceptor"}]}, "ground_state": {"method": "r²SCAN", "program": "our DFT code", "energy_above_hull_meV_per_atom": 14, "magnetic_order": "none"}, "notes_on_the_results": {"notes": ["VASP then ran HSE06 on two of the defect's structures and on the perfect cell, with the atoms held. Those are the states that were stable in r²SCAN or might become so, and the hybrid hasn't tested any other charge. The valence-band top is the perfect cell's highest level, moved by r²SCAN's step from its k-point to the true top, and the gap of 1.4 eV is HSE06's by our DFT code.", "As the Fermi level rises through the gap, the defect's charge goes from 0 to −1. (0/−1) is shallow: no deeper state of its hole was found, and a hydrogen-like model with a calculated band mass of 0.64 free-electron masses binds it by roughly 0.065 eV. No positive state was found to be stable in the gap.", "Counting from the valence-band top, the study from r²SCAN's energies, in the same gap, has (0/−1) shallow, about 0.065 eV from the valence-band top by a hydrogen-like model.", "At a charge of −1, its 3 nearest S (at first 2.29 Å away) move about 0.05 Å inwards, and its nearest Se (at first 2.44 Å away) moves about 0.15 Å inwards.", "In HSE06 some of the charge is in a band at a charge of 0, so that state is left out.", "These further numbers aren't settled. A state at a charge of 0 isn't counted, since some of the charge is in a band. If it is counted, then by HSE06's own states, at 0 and −1, (0/−1) lies 0.11 eV above the valence-band top. The energy of so spread a hole depends on the cell. At its one k-point, the perfect crystal's highest filled level lies 0.14 eV below the valence-band top, and the hole gains up to 0.13 eV by exchange with itself."], "on_the_method": {"known_error": "This sort of defect wasn't checked systematically, but donors' levels deeper than 0.1 eV were 0.3 eV from measured ones on average, and anion vacancies' 0.5 eV."}}, "run_times": {"this_property": ["Our DFT code, r²SCAN single point (8 atoms, 60 k-points): 10 s on 4 vCPUs (Intel Xeon 6975P-C).", "Our DFT code, HSE06 single point with band energies (8 atoms, 100 k-points, bands at 2 k-points): 41 s on 16 vCPUs (AMD EPYC).", "Our DFT code, r²SCAN single point with band energies (8 atoms, 128 k-points, bands at 4 k-points): 9 s on 4 vCPUs (AMD EPYC).", "Our DFT code, r²SCAN DFPT Γ-point phonons, permittivity and Born charges with their ground state (8 atoms, 245 k-points, further k-points of its own for the field's response): 5.5 min on 4 vCPUs (AMD EPYC 9R45).", "pydefect, finite-size charge corrections, 6 runs: 2 to 3 s each on 4 vCPUs (AMD EPYC), summing to 14 s.", "Its runs, timed or not, include those on the perfect crystal, and the semilocal search for the defect's structures."]}}